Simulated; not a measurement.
{"formula": "Y4Ag3", "space_group": "I4/mmm", "property": "orbital make-up of the electronic states", "method": {"name": "r²SCAN, with Löwdin's projections of the states", "program": "our DFT code", "known_error": "In our tests on 61 crystals, our DFT code and VASP agreed within 0.05 eV on a centre and 1 point on a share nine times in ten, but another choice of orbitals often changes a share by 10 to 60% of itself, and typically moves a centre by 0.1 eV, or by 0.3 for an early metal's d and 0.7 for a metal's p."}, "notes": ["Our DFT code projects the states on free atoms' orbitals, made orthogonal by Löwdin's method, and our own script averages over energy, so counts and shares are approximate.", "A shell's centre is the mean energy of the middle 80% of its filled states, over all its element's atoms, and its marks are the means around their 10% and 90% points. Its count includes its share of the bonds, so a formally empty shell has one too.", "Energies are from the Fermi level, and states are counted down to −12 eV, or −17 for Y 4d. A shell may have gaps between its marks, so its centre is a mean and needn't be a level. Weight in a distant band can pull a mark far out, and the centre too.", "Densities of states are of both spins, and are converged to about 5%, except beside narrow peaks and in dips. Those at the Fermi level are averaged over about 0.1 eV, so beside a steep edge they take in its tail.", "The rest of the states lies in shells that aren't named, such as most elements' outer s, or in no orbital, as between the atoms. Most metals' empty p shells aren't projected on, so their neighbours' counts and shares take in part of that weight.", "The d shell of Y is wide enough to take in part of the neighbours' states, so its weight in the filled states and at the Fermi level can be too high.", "The remaining notes are on the crystal's structure and ground state.", "r²SCAN can give a metal moments that are too large, or that the real one lacks, and can choose the wrong order."], "caution": "The crystal's structure or ground state is in some doubt; see the notes after the results.", "values": {"filled_shells": {"Y 4d": {"electrons_per_atom": 2.1, "centre_eV": -1.35, "lower_mark_eV": -4.3, "upper_mark_eV": -0.3}, "Ag 4d": {"electrons_per_atom": 9.8, "centre_eV": -5.13, "lower_mark_eV": -5.7, "upper_mark_eV": -4.5}}, "states_at_the_fermi_level_per_eV_per_atom": 0.68, "mean_states_per_eV_per_atom_in_ranges_from_the_fermi_level": {"−1.5 to 0 eV": 0.71, "−0.3 to 0 eV": 0.65, "0 to 0.3 eV": 0.65, "0 to 1.5 eV": 0.76}, "shares_at_the_fermi_level_percent": {"Y 4d": 69, "Ag 4d": 2, "the rest": 29}, "states_at_the_fermi_level_per_eV_per_atom_of_its_element": {"Y 4d": 0.81, "Ag 4d": 0.036}}, "structure": {"cell": {"a": 3.684, "c": 26.304}, "sites": [["Y", "4e", 0, 0, 0.1613], ["Y", "4e", 0, 0, 0.4318], ["Ag", "2a", 0, 0, 0], ["Ag", "4e", 0, 0, 0.278]], "relaxed_in": "r²SCAN", "starting_structure": "a calculated one from the Alexandria database"}, "ground_state": {"method": "r²SCAN", "program": "our DFT code", "energy_above_hull_meV_per_atom": 70, "magnetic_order": "ferromagnetic", "kind_of_order_is_decided_in_this_method": false}, "notes_on_the_results": {"notes": ["Within 1.5 eV of the Fermi level the density of states, per eV and atom and averaged over about 0.1 eV, is highest (1.00) at −0.65 eV. Within 1.5 eV of the Fermi level it is lowest (0.40) at the lower end of that range.", "The remaining notes are on the crystal's structure and ground state.", "The magnetic order is undecided, since the lowest states are too close to rank with confidence."]}, "run_times": {"this_property": ["Our DFT code, r²SCAN single point with density of states (7 atoms, 10×10×10 k-mesh, 18×18×18 k-mesh for the density of states, spin-polarised): 69 s on 16 vCPUs (AMD EPYC)."]}}